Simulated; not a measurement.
{"property": "core-level binding energies and their shifts (XPS)", "surface": "bare GaN(10-10)", "species": "AcOH (acetic acid), after a reaction on the surface. It is split into C2H3O2 (bonded to the surface's Ga) and H (bonded to the surface's N). Within the adsorbate 1 O–H bond opened.", "structure_from": "r²SCAN+rVV10 in our DFT code relaxed it, after a search with a learned potential. That search was for the whole adsorbate and met this product on the way, so other products may lie lower, and the barrier to it wasn't calculated. In that functional it lies at -3.71 eV from the clean slab and the free adsorbate.", "series": ["Core levels of the products of the adsorption of AcOH on the bare nonpolar faces of hexagonal semiconductors, changing the compound", "Core levels of the products of the adsorption of AcOH on GaN(10-10), changing how the surface is ended"], "slab": "The slab was cut from the bulk crystal, with 4 bilayers and a bare, relaxed back. The lowest 2 are held. Here its cell has 48 Ga, 48 N, 2 C, 2 O and 4 H in all, on 0.99 nm², which makes 1.01 of the added species per nm².", "definition": "A binding energy is the energy that takes one electron out of that atom's core shell, with the other electrons relaxed and the nuclei held, as in the main line of an X-ray photoelectron spectrum (XPS). It counts from the clean face's vacuum level, with the substrate's own lines held where they are on the clean face, as spectra are aligned in practice. A measured spectrum counts from the sample's Fermi level, and so lies several eV lower, so it's the distances between the lines here, the substrate's included, that compare with one. A shift is this line less the other, so that a positive one is a higher binding energy. Its initial-state part is the change in the depth of the shell's Kohn–Sham level without a hole, and its final-state part is the rest, which is negative where the hole is better screened. Satellites, multiplets and vibrations are left out.", "method": "Plane-wave PAW DFT in VASP 6.6.1, in r²SCAN, HSE06 and PBEsol, all on that one structure, with a cutoff of 450 eV, real-space projectors, Gaussian smearing of 0.05 eV, the Γ point, and the Coulomb kernel cut off across the vacuum. The PAW files are Ga_d, N_GW, C, O and H. Each energy is the difference of two self-consistent total energies, with and without the hole (ΔSCF). The hole is spherical and has no spin, and the rest of the core is frozen. The runs have no spin. The electron leaves the slab. Our own classical correction turns the thin slab, with a hole in every cell, into a thick solid with one hole. It treats the hole as a charge in a layered dielectric (after Komsa and Pasquarello, Phys. Rev. Lett. 110, 095505, 2013), whose permittivity is the slab's own answer to a field in r²SCAN. With a hole the bands' fillings are held, with few or no empty bands, so VASP's warnings of too few bands and of their order are expected. The energy is minimised until a step gains under 3 meV, or for at most 16 steps (twice, if those still gain over 30), in PBEsol from the ground state's orbitals, and then in each other functional from the last one's. That aims at the state which grows out of the ground state, though where the hole pulls an empty level down, electrons can drift into it. Charges are Bader's, from critic2, and count the hole's own. They're only a rough guide to a shift, since a hole makes its atom's basin swell, and the border between two atoms of one element moves easily. So a species' gain of Bader electrons overstates what the hole draws from the slab, most of all where its atom is bonded to the surface. A bond here is a distance within about 0.4 Å of the sum of two covalent radii.", "scale": "The calculation gives only differences, so each functional is made to match one measured line of each element, which no shift depends on: O 1s at 539.9 eV in H2O gas (as given by Ozaki et al., 2016); C 1s at 290.84 eV in CH4 gas (as given by Wang and Chong, 2025); Ga 2p3/2 at 1116.4 eV from the Fermi level in gallium (as given by the X-Ray Data Booklet), with HSE06 made to match r²SCAN on GaMe3 gas instead; N 1s at 405.52 eV in NH3 gas (as given by Jana and Herbert, 2023). ", "known_errors": "Our lab check was on OH, water and small molecules on oxides, half of them on TiO₂. r²SCAN missed 14 measured shifts between two lines of one element in one sample by 0.30 eV on average, or 11% of their mean size (HSE06 by 0.31 eV and PBEsol by 0.29 eV), and by 1.1 at most, and had the right sign in 14 of the 14 of 0.2 eV or more. It missed 4 distances between lines of unlike elements by 0.34 eV on average, or 0.16% (HSE06 by 0.26 eV and PBEsol by 0.53 eV), and by 0.5 at most. That met our own marks. It had no case like this one, with such a species on this sort of substrate, so these values' errors may be larger. The scale of Ga is set in a metallic crystal, and carries over to other materials less well. On such scales r²SCAN's binding energies of gases were off from measurements by -0.1 to +0.1 eV for Sn, -1.2 to -0.3 eV for Ti, -1.1 to -0.3 eV for Cr, +0.3 to +0.4 eV for Fe and +0.2 to +0.9 eV for Co (at most 0.3%), and no other element was tested. A distance between such a line and another element's has that error too, and shifts between like compounds should be surer. On the molecules by which we chose the PAW files, r²SCAN's shifts differed on average from those of all-electron PySCF, whose whole core relaxes, by 0.03 eV for O (2%; 8 molecules; 0.05 eV in the final-state part alone), 0.05 eV for C (1%; 10 molecules; 0.03 eV in the final-state part alone), 0.04 eV for Ga (2%; 4 molecules; 0.29 eV in the final-state part alone) and 0.04 eV for N (1%; 8 molecules; 0.02 eV in the final-state part alone). In tests on a few insulators and semiconductors, a line moved by 0.03 eV on average and 0.16 at most with the holes twice as far apart, at the same coverage (21 holes, in PBEsol); by 0.03 eV on average and 0.10 at most with a thicker slab (9 holes, in PBEsol); by 0.01 eV on average and 0.08 at most with a finer k-mesh (15 holes, in PBEsol); by 0.03 eV on average and 0.13 at most with a cutoff of 600 eV and exact projectors (9 holes, in r²SCAN). Between our thin slabs of one compound, the distance of the substrate's own lines from each other varies by up to about 0.4 eV (0.7 in SrTiO₃). No shift of a surface species from a free molecule was checked against measurements, and such a one also has the error of the face's vacuum level. The lines are for this coverage, and include the field of the species in the other cells. In three PBEsol tests outside metals, a quarter of the coverage moved a line by 0.14 to 0.37 eV, or 14 to 27% of the species' change to the vacuum level. A line also depends on its structure: bonds 0.02 Å shorter moved one molecule's Hf 4f by 0.22 eV.", "substrate": {"about": "Its own lines are of a hole on one atom near the clean slab's middle, which is only 5 Å under its outermost atoms, moved by their initial-state shifts to the mean of that element's atoms there.", "binding_energy_eV": {"Ga 2p3/2": {"r²SCAN": 1121.56, "HSE06": 1121.52, "PBEsol": 1121.49}, "N 1s": {"r²SCAN": 401.79, "HSE06": 401.79, "PBEsol": 402.08}}, "electronic_permittivity_in_the_slab's_middle_in_r²SCAN": 5.9, "change_of_the_vacuum_level_from_the_clean_face's_in_r²SCAN_eV": -0.68}, "lines": [{"line": "O 1s", "atom": "O1", "which_is": "O in C2H3O2, bonded to C, and to Ga of the surface", "atoms_like_it_with_itself": 2, "bond_lengths_ang": {"C": [1.26], "surface Ga": [1.96]}, "height_over_the_clean_face's_outermost_heavy_atom_ang": 1.7, "binding_energy_eV": {"r²SCAN": 537.53, "HSE06": 537.46, "PBEsol": 537.57}, "shifts": [{"from": "free AcOH's O bonded to C", "eV": {"r²SCAN": -0.66, "HSE06": -0.73, "PBEsol": -0.69}, "initial-state_part_in_r²SCAN_eV": 1.38, "final-state_part_in_r²SCAN_eV": -2.04}], "in_r²SCAN": {"bader_charge_without_and_with_the_hole_e": [-1.24, -0.72], "species'_gain_of_bader_electrons_with_the_hole": 0.21, "range_of_the_like_atoms'_initial-state_shifts_from_this_one_eV": [0.0, 0.1], "correction_for_the_hole's_images_already_included_eV": 3.49}}, {"line": "C 1s", "atom": "C2", "which_is": "C in C2H3O2, bonded to 2 O and C", "atoms_like_it_with_itself": 1, "bond_lengths_ang": {"O": [1.26, 1.28], "C": [1.49]}, "height_over_the_clean_face's_outermost_heavy_atom_ang": 2.2, "doubt": "Its energy was slow to settle, probably as electrons drifted into a level that the hole pulls down. So every functional's value may include some or all of that transfer, and a measured line may be split, or lie higher. ", "binding_energy_eV": {"r²SCAN": 293.63, "HSE06": 294.02, "PBEsol": 293.61}, "shifts": [{"from": "free AcOH's C bonded to 2 O and C", "eV": {"r²SCAN": -1.63, "HSE06": -1.46, "PBEsol": -1.56}, "initial-state_part_in_r²SCAN_eV": 1.07, "final-state_part_in_r²SCAN_eV": -2.7}], "in_r²SCAN": {"bader_charge_without_and_with_the_hole_e": [1.64, 0.44], "species'_gain_of_bader_electrons_with_the_hole": 0.5, "correction_for_the_hole's_images_already_included_eV": 3.28}}, {"line": "C 1s", "atom": "C3", "which_is": "C in C2H3O2, bonded to 3 H and C", "atoms_like_it_with_itself": 1, "bond_lengths_ang": {"H": [1.09, 1.09, 1.09], "C": [1.49]}, "height_over_the_clean_face's_outermost_heavy_atom_ang": 3.5, "binding_energy_eV": {"r²SCAN": 290.67, "HSE06": 290.69, "PBEsol": 290.63}, "shifts": [{"from": "free AcOH's C bonded to 3 H and C", "eV": {"r²SCAN": -0.91, "HSE06": -0.92, "PBEsol": -0.93}, "initial-state_part_in_r²SCAN_eV": 0.41, "final-state_part_in_r²SCAN_eV": -1.32}], "in_r²SCAN": {"bader_charge_without_and_with_the_hole_e": [0.01, -1.1], "species'_gain_of_bader_electrons_with_the_hole": 0.16, "correction_for_the_hole's_images_already_included_eV": 3.9}}, {"line": "Ga 2p3/2", "atom": "Ga4", "which_is": "surface Ga bonded to 3 N, and to O of the species", "atoms_like_it_with_itself": 1, "bond_lengths_ang": {"N": [1.85, 1.94, 1.95], "species O": [1.96]}, "height_over_the_clean_face's_outermost_heavy_atom_ang": 0.0, "binding_energy_eV": {"r²SCAN": 1121.86, "HSE06": 1121.85, "PBEsol": 1121.77}, "shifts": [{"from": "the substrate's own line", "eV": {"r²SCAN": 0.3, "HSE06": 0.33, "PBEsol": 0.28}, "initial-state_part_in_r²SCAN_eV": 0.0, "final-state_part_in_r²SCAN_eV": 0.3}], "in_r²SCAN": {"bader_charge_without_and_with_the_hole_e": [1.67, 2.0], "correction_for_the_hole's_images_already_included_eV": 3.14}}, {"line": "Ga 2p3/2", "atom": "Ga5", "which_is": "surface Ga bonded to 3 N, and to O of the species", "atoms_like_it_with_itself": 1, "bond_lengths_ang": {"N": [1.89, 1.92, 1.93], "species O": [1.92]}, "height_over_the_clean_face's_outermost_heavy_atom_ang": -0.1, "binding_energy_eV": {"r²SCAN": 1122.41, "HSE06": 1122.41, "PBEsol": 1122.29}, "shifts": [{"from": "the substrate's own line", "eV": {"r²SCAN": 0.85, "HSE06": 0.89, "PBEsol": 0.8}, "initial-state_part_in_r²SCAN_eV": 0.5, "final-state_part_in_r²SCAN_eV": 0.35}], "in_r²SCAN": {"bader_charge_without_and_with_the_hole_e": [1.7, 2.04], "correction_for_the_hole's_images_already_included_eV": 3.14}}, {"line": "N 1s", "atom": "N6", "which_is": "surface N bonded to H and 3 Ga", "atoms_like_it_with_itself": 1, "bond_lengths_ang": {"H": [1.02], "Ga": [1.93, 1.95, 1.96]}, "height_over_the_clean_face's_outermost_heavy_atom_ang": 0.0, "binding_energy_eV": {"r²SCAN": 402.91, "HSE06": 402.92, "PBEsol": 403.08}, "shifts": [{"from": "the substrate's own line", "eV": {"r²SCAN": 1.12, "HSE06": 1.14, "PBEsol": 1.0}, "initial-state_part_in_r²SCAN_eV": 0.37, "final-state_part_in_r²SCAN_eV": 0.75}], "in_r²SCAN": {"bader_charge_without_and_with_the_hole_e": [-1.5, -1.32], "correction_for_the_hole's_images_already_included_eV": 3.12}}], "agreement_of_the_functionals": {"shifts_whose_sign_they_agree_on": 6, "shifts_whose_sign_they_disagree_on": 0, "their_mean_span": "0.09 eV, or 10% of the shifts' mean size"}, "clean_face's_top_atoms'_binding_energies_in_r²SCAN_eV": ["N bonded to 3 Ga, 0.0 Å deep: 400.98", "Ga bonded to 3 N, 0.3 Å deep: 1122.21", "Ga bonded to 4 N, 0.8 Å deep: 1121.22", "N bonded to 4 Ga, 0.9 Å deep: 402.21"], "structure": {"about": "In Å, with z along the outward normal. The atoms with lines are numbered, and the rest of the species and the slab's nearest atoms follow.", "cell_ang": [[10.845, 0.0, 0.0], [-4.937, 9.095, 0.0], [0.0, 0.0, 24.0]], "atoms": ["O1 0.00 0.00 0.00", "C2 1.10 0.34 0.51", "C3 1.51 -0.33 1.78", "Ga4 -0.71 0.41 -1.78", "Ga5 2.03 1.77 -1.80", "N6 1.16 3.50 -1.78", "O 1.93 1.19 0.02", "H 2.15 0.32 2.37", "H 2.10 -1.20 1.49", "H 0.64 -0.66 2.34", "H 1.01 3.74 -0.80", "N -1.63 2.02 -1.73", "N 0.99 0.48 -2.71", "N 3.76 1.99 -2.60", "Ga 2.29 4.85 -2.60", "N -1.77 -1.02 -2.58", "Ga -0.60 3.27 -2.62", "Ga -3.31 1.79 -2.53", "Ga 7.81 7.87 -2.58", "Ga 0.68 1.05 -4.52", "N 2.54 4.27 -4.47", "N -0.23 2.77 -4.49", "N 9.39 5.01 -2.65", "Ga 3.46 2.56 -4.50", "Ga -2.09 -0.45 -4.48", "N 12.17 6.53 -2.62", "Ga 10.63 9.39 -2.54", "N 3.94 5.03 -1.72", "N 6.75 6.54 -1.75", "N 9.51 8.07 -1.76", "Ga -3.56 -1.08 -1.99", "Ga 5.04 6.36 -2.51", "Ga 4.80 3.45 -2.00", "Ga 10.37 6.51 -2.04"]}, "run_times": ["the ground state of a slab in VASP, in PBEsol and then r²SCAN and then HSE06, with its answer to a field (104 atoms): 2,260 s on 16 vCPUs (AMD EPYC).", "a core hole of a slab in VASP, in PBEsol and then r²SCAN and then HSE06, 6 runs (104 atoms): 861 to 2,175 s each on 16 vCPUs (AMD EPYC, Intel Xeon).", "a core hole of a slab in VASP, in r²SCAN and then HSE06 (104 atoms): 3,238 s on 16 vCPUs (AMD EPYC)."]}